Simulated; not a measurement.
{"formula": "MgPtNbO6", "space_group": "P4_2nm", "property": "magnetic moments under pressure", "method": {"name": "r²SCAN, from cells of slightly less and more volume with the shape and atoms relaxed, at 0 K", "program": "dft", "known_error": "In our tests of r²SCAN on three strongly magnetic metals, the net moment's fall with pressure was within 12% of the measured one in two of them, but three times too small in YFe₂, and in 29 crystals whose d ln m/d ln V was 1 or more, another meta-GGA found no magnetic order in half, and typically differed by a factor of two in the rest."}, "notes": ["The values leave out spin–orbit coupling.", "The remaining notes are on the crystal's structure and ground state.", "Without a U, r²SCAN can turn an insulating oxide or halide with moments into a metal.", "r²SCAN can give a metal moments that are too large, or that the real one lacks, and can choose the wrong order."], "caution": "Some of these results are doubtful; see the notes after them.", "structure": {"cell": {"a": 4.67, "c": 9.23}, "sites": [["Mg", "2a", 0, 0, 0], ["Pt", "2a", 0, 0, 0.3314], ["Nb", "2a", 0, 0, 0.6702], ["O", "4c", 0.1879, 0.1879, 0.4991], ["O", "4c", 0.1973, 0.1973, 0.1715], ["O", "4c", 0.2041, 0.2041, 0.8237]], "relaxed_in": "r²SCAN", "starting_structure": "a calculated one from the Alexandria database"}, "values": {"log_moment_slope_with_log_volume": 0.44, "hydrostatic_bulk_modulus_GPa": 189}, "ground_state": {"method": "r²SCAN", "program": "dft", "energy_above_hull_meV_per_atom": 88, "magnetic_order": "ferromagnetic"}, "notes_on_the_results": {"notes": ["With 2% less and more volume (steps of 0.02 in ln V), and the shape and atoms relaxed, in the same magnetic order, the pressure changes by +3.95 and −3.60 GPa, which is a bulk modulus of 189 GPa. Each 1% of volume changes a by 0.39% and c by 0.23%.", "The integral of the spin density's size, which is 0.13 μB per atom, changes by −0.92% when squeezed and by +0.83% when stretched, so d ln m/d ln V is 0.44. The net moment changes by −0.002 and +0.001 μB per formula unit.", "Its elastic constants didn't settle whether the structure is mechanically stable, and these results are for it with its symmetry kept.", "The remaining notes are on the crystal's structure and ground state.", "Spin–orbit coupling takes the ground state's density of states at the Fermi level from 0.27 to 0.48 per eV per atom.", "Spin–orbit coupling takes the ground state's largest spin moment from 0.28 to 0.19 μB."]}, "run_times": {"this_property": ["r²SCAN relaxation in a fixed cell, 5 runs (18 atoms, 432 k-points, spin-polarised): from 37 s (2 steps) to 72 s (5 steps) on 16 vCPUs, summing to 3.9 min."]}}